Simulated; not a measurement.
{"formula": "AlAs", "space_group": "P6_3/mmc", "property": "core-level binding energy in X-ray photoemission", "of": {"line": "As 3d5/2"}, "method": {"name": "HSE06 without the valence electrons' spin–orbit coupling, with a core electron lifted to the Fermi level on one atom in a supercell of 48 atoms, and the valence electrons relaxed (ΔSCF)", "program": "dft", "known_error": "In our tests without moments, this calculation in HSE06 put 15 measured lines of elements past Ti too low by 0.4 to 2.8 eV, so only differences between one element's crystals should be set against measurements."}, "notes": ["The energies are the calculation's own, with no measured line to set their scale. In the supercell, the DFT code's search for a lower state of the electrons was off. Satellites, vibrations and surfaces are left out.", "The remaining notes are on the crystal's structure and ground state.", "A real form can lie above another if it is made at high pressure or temperature. DFT can also misrank two forms, as r²SCAN puts rutile above anatase, and hcp Co above bcc."], "values": {"binding_energy_from_the_fermi_level_eV": 39.82, "counted_from": "the Fermi level"}, "structure": {"cell": {"a": 3.761, "c": 5.902}, "sites": [["Al", "2a", 0, 0, 0], ["As", "2c", "1/3", "2/3", 0.25]], "relaxed_in": "r²SCAN", "starting_structure": "a calculated one from the Materials Project"}, "ground_state": {"method": "r²SCAN", "program": "dft", "energy_above_hull_meV_per_atom": 318, "magnetic_order": "none"}, "notes_on_the_results": {"notes": ["The same calculation in plain r²SCAN gives 40.80 eV. Part of that difference is the core's own, and alike in all of the element's crystals.", "The remaining notes are on the crystal's structure and ground state.", "The crystal lies 318 meV per atom above another structure of this formula, a measured one (COD 1540257) in space group F-43m."]}, "run_times": {"this_property": ["HSE06 single point (4 atoms, 432 k-points): 21 s on 16 vCPUs (Intel Xeon).", "HSE06 ΔSCF core-level binding energy from a ground state and a spin-polarised core-hole run (48 atoms, 36 k-points): 34 min on 32 vCPUs (Intel Xeon).", "r²SCAN single point (4 atoms, 432 k-points): 9 s on 4 vCPUs (Intel Xeon).", "r²SCAN ΔSCF core-level binding energy from a ground state and a spin-polarised core-hole run (48 atoms, 36 k-points): 3.9 min on 16 vCPUs (Intel Xeon).", "Together these used 19 vCPU-hours."]}}